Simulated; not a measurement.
{"formula": "Ti3V2Si3", "space_group": "P6_3/mcm", "property": "electric field gradients and quadrupole couplings", "method": {"name": "r²SCAN", "program": "dft", "known_error": "In our tests on 74 crystals, none a known magnet or with a U, 83 quadrupole couplings lay typically 10% from the measured ones, but small ones can be far off, and in four salts with nearly degenerate d orbitals Fe's Mössbauer splittings were mostly 1.6 to 3 times too large."}, "notes": ["The gradients are for atoms at rest. Vzz is the tensor's principal value of largest size. A coupling is the size of eQVzz/h, for the isotope's tabulated quadrupole moment Q (Stone, IAEA, INDC(NDS)-0833, 2021).", "The gradients are those of the magnetic state, whose order, uneven filling of the orbitals or slight distortion can give a site a gradient or an asymmetry that the structure's symmetry forbids. Where it makes a site's atoms differ, the largest is given. An NQR line leaves out the hyperfine field of that order, which would split it."], "caution": "Some of these results are doubtful; see the notes after them.", "values": {"sites": {"Ti": {"Vzz_1e21_V_per_m2": -2.2, "asymmetry": 0.7, "isotope": "49Ti", "quadrupole_coupling_size_MHz": 13.1, "highest_NQR_line_MHz": 2.67}, "V": {"Vzz_1e21_V_per_m2": -3.16, "asymmetry": 0.0, "Vzz_axis": "along c (towards a neighbouring V)", "isotope": "51V", "quadrupole_coupling_size_MHz": 3.97, "highest_NQR_line_MHz": 0.851}, "Si": {"Vzz_1e21_V_per_m2": 3.13, "asymmetry": 0.48}}}, "structure": {"cell": {"a": 7.318, "c": 4.929}, "sites": [["Ti", "6g", 0.2461, 0, 0.25], ["V", "4d", "1/3", "2/3", 0], ["Si", "6g", 0.6016, 0, 0.25]], "relaxed_in": "r²SCAN", "starting_structure": "a calculated one from the Materials Project"}, "ground_state": {"method": "r²SCAN", "program": "dft", "energy_above_hull_meV_per_atom": 0, "magnetic_order": "antiferromagnetic"}, "notes_on_the_results": {"notes": ["By Löwdin's projections, V's d orbitals hold 4.07 electrons, and dxy + dx²−y² − (dxz + dyz)/2 − dz² is −0.09, with z along the axis of Vzz. These counts move charge from anions to cations, so they compare only between sites with like neighbours, and to about 0.03 electron. A positive imbalance makes Vzz more positive, but uneven p orbitals, which aren't counted, often outweigh it.", "At Ti and Si, a coarser mesh of k-points may change the gradient by up to a quarter, or by 0.04 × 10²¹ V/m² where it is small.", "The remaining notes are on the crystal's structure and ground state.", "Only some starts reach its moments, and DFT often gives such a metal moments that the real one lacks, so this one's may not be real."]}, "run_times": {"this_property": ["r²SCAN single point with electric field gradients, 2 runs (16 atoms, spin-polarised): 30 s (490 k-points) and 82 s (1,053 k-points) on 16 vCPUs (AMD EPYC).", "r²SCAN single point (16 atoms, 490 k-points, spin-polarised): 44 s on 16 vCPUs (AMD EPYC).", "Together these used 42 vCPU-minutes."]}}